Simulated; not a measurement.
{"formula": "CaB12H12", "space_group": "C2/c", "property": "infrared spectrum", "method": {"name": "r²SCAN, from the harmonic vibrations at Γ and the Born charges", "program": "dft", "known_error": "In our tests of r²SCAN on 200 measured infrared and Raman lines of 41 crystals, half of the frequencies were within 1.6% and nine in ten within 7%, soft ones worst, but no intensity was compared with a measurement."}, "notes": ["By symmetry, the optical modes are 37Ag + 38Bg, seen in Raman spectra alone; and 36Au + 36Bu, seen in infrared spectra alone.", "Only a few kinds of bond are examined in naming a mode's motion, so it may also stretch others.", "The lines are at their harmonic, transverse frequencies. Stability away from Γ wasn't calculated. Intensities are areas, averaged over directions and for a mole of the formula as it's written. A relative one has the largest as 100, and is null where symmetry forbids the line. Brackets give the direction of the field that is absorbed. Only the main shares of the kinetic energy are given.", "Harmonic stretches of bonds to H lie several per cent above the real ones.", "The remaining notes are on the crystal's structure and ground state.", "The gap in r²SCAN is typically 20 to 30% too narrow, by our tests."], "caution": "Some of these results are doubtful; see the notes after them.", "values": {"infrared_active_lines": 72, "strongest_line_cm-1": 2577, "its_intensity_km_per_mol": 1464, "total_intensity_km_per_mol": 5723, "highest_polar_longitudinal_frequency_cm-1": 2650, "lines": [{"frequency_cm-1": 50, "symmetry": "Bg", "relative_intensity": null, "raman_active": true, "kinetic_energy": "B 64%, Ca 19%, H 17%", "motion": "turns B₁₂H₁₂ groups"}, {"frequency_cm-1": 56, "symmetry": "Ag", "relative_intensity": null, "raman_active": true, "kinetic_energy": "B 71%, Ca 23%", "motion": "shifts B₁₂H₁₂ groups"}, {"frequency_cm-1": 71, "symmetry": "Bu (⊥ b)", "relative_intensity": 4, "raman_active": false, "kinetic_energy": "B 62%, Ca 22%, H 16%", "motion": "turns B₁₂H₁₂ groups"}, {"frequency_cm-1": 79, "symmetry": "Bg", "relative_intensity": null, "raman_active": true, "kinetic_energy": "B 64%, Ca 29%", "motion": "shifts B₁₂H₁₂ groups"}, {"frequency_cm-1": 88, "symmetry": "Bg", "relative_intensity": null, "raman_active": true, "kinetic_energy": "Ca 51%, B 43%"}, {"frequency_cm-1": 101, "symmetry": "Bu (⊥ b)", "relative_intensity": 8, "raman_active": false, "kinetic_energy": "Ca 54%, B 38%"}, {"frequency_cm-1": 120, "symmetry": "Bg", "relative_intensity": null, "raman_active": true, "kinetic_energy": "B 63%, Ca 30%", "motion": "shifts B₁₂H₁₂ groups"}, {"frequency_cm-1": 165, "symmetry": "Bu (⊥ b)", "relative_intensity": 0, "raman_active": false, "kinetic_energy": "B 77%, H 18%", "motion": "turns B₁₂H₁₂ groups"}, {"frequency_cm-1": 167, "symmetry": "Au (∥ b)", "relative_intensity": 0, "raman_active": false, "kinetic_energy": "B 80%, H 19%", "motion": "turns B₁₂H₁₂ groups"}, {"frequency_cm-1": 181, "symmetry": "Ag", "relative_intensity": null, "raman_active": true, "kinetic_energy": "B 77%, H 18%", "motion": "turns B₁₂H₁₂ groups"}, {"frequency_cm-1": 186, "symmetry": "Bg", "relative_intensity": null, "raman_active": true, "kinetic_energy": "B 81%, H 17%", "motion": "turns B₁₂H₁₂ groups"}, {"frequency_cm-1": 193, "symmetry": "Ag", "relative_intensity": null, "raman_active": true, "kinetic_energy": "Ca 71%, B 26%"}, {"frequency_cm-1": 194, "symmetry": "Au (∥ b)", "relative_intensity": 15, "raman_active": false, "kinetic_energy": "Ca 76%, B 21%"}, {"frequency_cm-1": 195, "symmetry": "Bu (⊥ b)", "relative_intensity": 13, "raman_active": false, "kinetic_energy": "Ca 73%, B 24%"}, {"frequency_cm-1": 200, "symmetry": "Bg", "relative_intensity": null, "raman_active": true, "kinetic_energy": "Ca 68%, B 30%"}, {"frequency_cm-1": 542, "symmetry": "Au (∥ b)", "relative_intensity": 0, "raman_active": false, "kinetic_energy": "B 85%", "motion": "stretches B–B antisymmetrically"}, {"frequency_cm-1": 544, "symmetry": "Ag", "relative_intensity": null, "raman_active": true, "kinetic_energy": "B 86%", "motion": "stretches B–B antisymmetrically"}, {"frequency_cm-1": 547, "symmetry": "Ag", "relative_intensity": null, "raman_active": true, "kinetic_energy": "B 84%, H 16%", "motion": "stretches B–B antisymmetrically"}, {"frequency_cm-1": 550, "symmetry": "Bg", "relative_intensity": null, "raman_active": true, "kinetic_energy": "B 85%, H 15%", "motion": "stretches B–B antisymmetrically"}, {"frequency_cm-1": 551, "symmetry": "Au (∥ b)", "relative_intensity": 0, "raman_active": false, "kinetic_energy": "B 85%, H 15%", "motion": "stretches B–B antisymmetrically"}, {"frequency_cm-1": 551, "symmetry": "Bu (⊥ b)", "relative_intensity": 0, "raman_active": false, "kinetic_energy": "B 85%", "motion": "stretches B–B antisymmetrically"}, {"frequency_cm-1": 557, "symmetry": "Bg", "relative_intensity": null, "raman_active": true, "kinetic_energy": "B 86%", "motion": "stretches B–B antisymmetrically"}, {"frequency_cm-1": 562, "symmetry": "Au (∥ b)", "relative_intensity": 0, "raman_active": false, "kinetic_energy": "B 87%", "motion": "stretches B–B antisymmetrically"}, {"frequency_cm-1": 562, "symmetry": "Bu (⊥ b)", "relative_intensity": 0, "raman_active": false, "kinetic_energy": "B 87%", "motion": "stretches B–B antisymmetrically"}, {"frequency_cm-1": 563, "symmetry": "Ag", "relative_intensity": null, "raman_active": true, "kinetic_energy": "B 86%", "motion": "stretches B–B antisymmetrically"}, {"frequency_cm-1": 587, "symmetry": "Bu (⊥ b)", "relative_intensity": 0, "raman_active": false, "kinetic_energy": "B 88%", "motion": "stretches B–B antisymmetrically"}, {"frequency_cm-1": 588, "symmetry": "Bg", "relative_intensity": null, "raman_active": true, "kinetic_energy": "B 88%", "motion": "stretches B–B antisymmetrically"}, {"frequency_cm-1": 589, "symmetry": "Au (∥ b)", "relative_intensity": 0, "raman_active": false, "kinetic_energy": "B 88%", "motion": "stretches B–B antisymmetrically"}, {"frequency_cm-1": 589, "symmetry": "Ag", "relative_intensity": null, "raman_active": true, "kinetic_energy": "B 88%", "motion": "stretches B–B antisymmetrically"}, {"frequency_cm-1": 595, "symmetry": "Ag", "relative_intensity": null, "raman_active": true, "kinetic_energy": "B 88%", "motion": "stretches B–B antisymmetrically"}, {"frequency_cm-1": 600, "symmetry": "Au (∥ b)", "relative_intensity": 0, "raman_active": false, "kinetic_energy": "B 89%", "motion": "stretches B–B antisymmetrically"}, {"frequency_cm-1": 600, "symmetry": "Ag", "relative_intensity": null, "raman_active": true, "kinetic_energy": "B 88%", "motion": "stretches B–B antisymmetrically"}, {"frequency_cm-1": 602, "symmetry": "Au (∥ b)", "relative_intensity": 0, "raman_active": false, "kinetic_energy": "B 89%", "motion": "stretches B–B antisymmetrically"}, {"frequency_cm-1": 605, "symmetry": "Bg", "relative_intensity": null, "raman_active": true, "kinetic_energy": "B 88%", "motion": "stretches B–B antisymmetrically"}, {"frequency_cm-1": 607, "symmetry": "Bu (⊥ b)", "relative_intensity": 0, "raman_active": false, "kinetic_energy": "B 90%", "motion": "stretches B–B antisymmetrically"}, {"frequency_cm-1": 677, "symmetry": "Bg", "relative_intensity": null, "raman_active": true, "kinetic_energy": "B 66%, H 33%", "motion": "stretches B–B antisymmetrically"}, {"frequency_cm-1": 681, "symmetry": "Bu (⊥ b)", "relative_intensity": 0, "raman_active": false, "kinetic_energy": "B 68%, H 32%", "motion": "stretches B–B antisymmetrically"}, {"frequency_cm-1": 683, "symmetry": "Ag", "relative_intensity": null, "raman_active": true, "kinetic_energy": "B 65%, H 35%", "motion": "stretches B–B antisymmetrically"}, {"frequency_cm-1": 687, "symmetry": "Au (∥ b)", "relative_intensity": 0, "raman_active": false, "kinetic_energy": "B 66%, H 34%", "motion": "stretches B–B antisymmetrically"}, {"frequency_cm-1": 692, "symmetry": "Ag", "relative_intensity": null, "raman_active": true, "kinetic_energy": "B 68%, H 32%", "motion": "stretches B–B antisymmetrically"}, {"frequency_cm-1": 696, "symmetry": "Bu (⊥ b)", "relative_intensity": 0, "raman_active": false, "kinetic_energy": "B 67%, H 33%", "motion": "stretches B–B antisymmetrically"}, {"frequency_cm-1": 696, "symmetry": "Bg", "relative_intensity": null, "raman_active": true, "kinetic_energy": "B 67%, H 33%", "motion": "stretches B–B antisymmetrically"}, {"frequency_cm-1": 697, "symmetry": "Au (∥ b)", "relative_intensity": 0, "raman_active": false, "kinetic_energy": "B 70%, H 30%", "motion": "stretches B–B antisymmetrically"}, {"frequency_cm-1": 716, "symmetry": "Bu (⊥ b)", "relative_intensity": 2, "raman_active": false, "kinetic_energy": "B 52%, H 48%"}, {"frequency_cm-1": 718, "symmetry": "Bg", "relative_intensity": null, "raman_active": true, "kinetic_energy": "B 52%, H 48%"}, {"frequency_cm-1": 724, "symmetry": "Au (∥ b)", "relative_intensity": 1, "raman_active": false, "kinetic_energy": "H 51%, B 49%"}, {"frequency_cm-1": 725, "symmetry": "Ag", "relative_intensity": null, "raman_active": true, "kinetic_energy": "H 51%, B 49%"}, {"frequency_cm-1": 741, "symmetry": "Bu (⊥ b)", "relative_intensity": 0, "raman_active": false, "kinetic_energy": "H 66%, B 34%", "motion": "bends B₁₂H₁₂ groups"}, {"frequency_cm-1": 748, "symmetry": "Bg", "relative_intensity": null, "raman_active": true, "kinetic_energy": "H 61%, B 39%", "motion": "bends B₁₂H₁₂ groups"}, {"frequency_cm-1": 748, "symmetry": "Au (∥ b)", "relative_intensity": 0, "raman_active": false, "kinetic_energy": "H 62%, B 38%", "motion": "bends B₁₂H₁₂ groups"}, {"frequency_cm-1": 751, "symmetry": "Bu (⊥ b)", "relative_intensity": 0, "raman_active": false, "kinetic_energy": "H 62%, B 38%", "motion": "bends B₁₂H₁₂ groups"}, {"frequency_cm-1": 757, "symmetry": "Bg", "relative_intensity": null, "raman_active": true, "kinetic_energy": "H 62%, B 38%", "motion": "bends B₁₂H₁₂ groups"}, {"frequency_cm-1": 757, "symmetry": "Ag", "relative_intensity": null, "raman_active": true, "kinetic_energy": "H 52%, B 48%"}, {"frequency_cm-1": 760, "symmetry": "Au (∥ b)", "relative_intensity": 0, "raman_active": false, "kinetic_energy": "B 84%, H 16%", "motion": "stretches B–B symmetrically"}, {"frequency_cm-1": 764, "symmetry": "Bg", "relative_intensity": null, "raman_active": true, "kinetic_energy": "H 58%, B 42%", "motion": "bends B₁₂H₁₂ groups"}, {"frequency_cm-1": 765, "symmetry": "Bu (⊥ b)", "relative_intensity": 0, "raman_active": false, "kinetic_energy": "H 52%, B 48%"}, {"frequency_cm-1": 765, "symmetry": "Ag", "relative_intensity": null, "raman_active": true, "kinetic_energy": "B 80%, H 20%", "motion": "stretches B–B"}, {"frequency_cm-1": 771, "symmetry": "Bg", "relative_intensity": null, "raman_active": true, "kinetic_energy": "B 80%, H 20%", "motion": "stretches B–B"}, {"frequency_cm-1": 771, "symmetry": "Au (∥ b)", "relative_intensity": 0, "raman_active": false, "kinetic_energy": "B 52%, H 48%"}, {"frequency_cm-1": 774, "symmetry": "Bu (⊥ b)", "relative_intensity": 1, "raman_active": false, "kinetic_energy": "B 72%, H 28%", "motion": "stretches B–B"}, {"frequency_cm-1": 775, "symmetry": "Bg", "relative_intensity": null, "raman_active": true, "kinetic_energy": "B 88%", "motion": "stretches B–B"}, {"frequency_cm-1": 777, "symmetry": "Au (∥ b)", "relative_intensity": 0, "raman_active": false, "kinetic_energy": "B 68%, H 32%", "motion": "stretches B–B"}, {"frequency_cm-1": 777, "symmetry": "Ag", "relative_intensity": null, "raman_active": true, "kinetic_energy": "B 63%, H 37%", "motion": "stretches B–B"}, {"frequency_cm-1": 777, "symmetry": "Bu (⊥ b)", "relative_intensity": 0, "raman_active": false, "kinetic_energy": "B 88%", "motion": "stretches B–B"}, {"frequency_cm-1": 778, "symmetry": "Ag", "relative_intensity": null, "raman_active": true, "kinetic_energy": "H 57%, B 43%", "motion": "bends B₁₂H₁₂ groups"}, {"frequency_cm-1": 782, "symmetry": "Au (∥ b)", "relative_intensity": 0, "raman_active": false, "kinetic_energy": "H 51%, B 49%"}, {"frequency_cm-1": 783, "symmetry": "Ag", "relative_intensity": null, "raman_active": true, "kinetic_energy": "B 67%, H 33%", "motion": "stretches B–B"}, {"frequency_cm-1": 804, "symmetry": "Bu (⊥ b)", "relative_intensity": 2, "raman_active": false, "kinetic_energy": "B 70%, H 29%", "motion": "stretches B–B"}, {"frequency_cm-1": 806, "symmetry": "Bg", "relative_intensity": null, "raman_active": true, "kinetic_energy": "B 70%, H 30%", "motion": "stretches B–B"}, {"frequency_cm-1": 815, "symmetry": "Au (∥ b)", "relative_intensity": 0, "raman_active": false, "kinetic_energy": "H 51%, B 49%"}, {"frequency_cm-1": 817, "symmetry": "Ag", "relative_intensity": null, "raman_active": true, "kinetic_energy": "H 53%, B 47%"}, {"frequency_cm-1": 824, "symmetry": "Bu (⊥ b)", "relative_intensity": 1, "raman_active": false, "kinetic_energy": "B 53%, H 47%"}, {"frequency_cm-1": 827, "symmetry": "Bg", "relative_intensity": null, "raman_active": true, "kinetic_energy": "B 51%, H 49%"}, {"frequency_cm-1": 842, "symmetry": "Au (∥ b)", "relative_intensity": 0, "raman_active": false, "kinetic_energy": "B 72%, H 28%", "motion": "stretches B–B antisymmetrically"}, {"frequency_cm-1": 844, "symmetry": "Ag", "relative_intensity": null, "raman_active": true, "kinetic_energy": "B 73%, H 27%", "motion": "stretches B–B antisymmetrically"}, {"frequency_cm-1": 866, "symmetry": "Au (∥ b)", "relative_intensity": 0, "raman_active": false, "kinetic_energy": "B 63%, H 37%", "motion": "stretches B–B antisymmetrically"}, {"frequency_cm-1": 867, "symmetry": "Bg", "relative_intensity": null, "raman_active": true, "kinetic_energy": "B 64%, H 36%", "motion": "stretches B–B antisymmetrically"}, {"frequency_cm-1": 867, "symmetry": "Ag", "relative_intensity": null, "raman_active": true, "kinetic_energy": "B 61%, H 39%", "motion": "stretches B–B antisymmetrically"}, {"frequency_cm-1": 868, "symmetry": "Bu (⊥ b)", "relative_intensity": 0, "raman_active": false, "kinetic_energy": "B 63%, H 37%", "motion": "stretches B–B antisymmetrically"}, {"frequency_cm-1": 880, "symmetry": "Bg", "relative_intensity": null, "raman_active": true, "kinetic_energy": "B 61%, H 39%", "motion": "stretches B–B antisymmetrically"}, {"frequency_cm-1": 880, "symmetry": "Bu (⊥ b)", "relative_intensity": 0, "raman_active": false, "kinetic_energy": "B 62%, H 38%", "motion": "stretches B–B antisymmetrically"}, {"frequency_cm-1": 897, "symmetry": "Ag", "relative_intensity": null, "raman_active": true, "kinetic_energy": "H 57%, B 43%", "motion": "bends B₁₂H₁₂ groups"}, {"frequency_cm-1": 897, "symmetry": "Au (∥ b)", "relative_intensity": 0, "raman_active": false, "kinetic_energy": "H 51%, B 49%"}, {"frequency_cm-1": 908, "symmetry": "Bg", "relative_intensity": null, "raman_active": true, "kinetic_energy": "H 67%, B 33%", "motion": "bends B₁₂H₁₂ groups"}, {"frequency_cm-1": 912, "symmetry": "Bu (⊥ b)", "relative_intensity": 0, "raman_active": false, "kinetic_energy": "H 62%, B 38%", "motion": "bends B₁₂H₁₂ groups"}, {"frequency_cm-1": 920, "symmetry": "Ag", "relative_intensity": null, "raman_active": true, "kinetic_energy": "H 61%, B 39%", "motion": "bends B₁₂H₁₂ groups"}, {"frequency_cm-1": 926, "symmetry": "Au (∥ b)", "relative_intensity": 0, "raman_active": false, "kinetic_energy": "H 70%, B 30%", "motion": "bends B₁₂H₁₂ groups"}, {"frequency_cm-1": 928, "symmetry": "Ag", "relative_intensity": null, "raman_active": true, "kinetic_energy": "H 73%, B 27%", "motion": "bends B₁₂H₁₂ groups"}, {"frequency_cm-1": 929, "symmetry": "Bu (⊥ b)", "relative_intensity": 0, "raman_active": false, "kinetic_energy": "H 73%, B 27%", "motion": "bends B₁₂H₁₂ groups"}, {"frequency_cm-1": 929, "symmetry": "Au (∥ b)", "relative_intensity": 0, "raman_active": false, "kinetic_energy": "H 75%, B 25%", "motion": "bends B₁₂H₁₂ groups"}, {"frequency_cm-1": 932, "symmetry": "Bg", "relative_intensity": null, "raman_active": true, "kinetic_energy": "H 71%, B 29%", "motion": "bends B₁₂H₁₂ groups"}, {"frequency_cm-1": 939, "symmetry": "Au (∥ b)", "relative_intensity": 0, "raman_active": false, "kinetic_energy": "H 57%, B 43%", "motion": "bends B₁₂H₁₂ groups"}, {"frequency_cm-1": 944, "symmetry": "Ag", "relative_intensity": null, "raman_active": true, "kinetic_energy": "H 57%, B 43%", "motion": "bends B₁₂H₁₂ groups"}, {"frequency_cm-1": 944, "symmetry": "Bg", "relative_intensity": null, "raman_active": true, "kinetic_energy": "H 69%, B 31%", "motion": "bends B₁₂H₁₂ groups"}, {"frequency_cm-1": 944, "symmetry": "Bu (⊥ b)", "relative_intensity": 0, "raman_active": false, "kinetic_energy": "H 66%, B 34%", "motion": "bends B₁₂H₁₂ groups"}, {"frequency_cm-1": 944, "symmetry": "Au (∥ b)", "relative_intensity": 0, "raman_active": false, "kinetic_energy": "H 57%, B 43%", "motion": "bends B₁₂H₁₂ groups"}, {"frequency_cm-1": 945, "symmetry": "Ag", "relative_intensity": null, "raman_active": true, "kinetic_energy": "H 68%, B 32%", "motion": "bends B₁₂H₁₂ groups"}, {"frequency_cm-1": 948, "symmetry": "Bg", "relative_intensity": null, "raman_active": true, "kinetic_energy": "H 53%, B 47%"}, {"frequency_cm-1": 951, "symmetry": "Bu (⊥ b)", "relative_intensity": 0, "raman_active": false, "kinetic_energy": "H 57%, B 43%", "motion": "bends B₁₂H₁₂ groups"}, {"frequency_cm-1": 958, "symmetry": "Ag", "relative_intensity": null, "raman_active": true, "kinetic_energy": "B 62%, H 38%", "motion": "stretches B–B"}, {"frequency_cm-1": 958, "symmetry": "Au (∥ b)", "relative_intensity": 0, "raman_active": false, "kinetic_energy": "B 56%, H 44%", "motion": "stretches B–B"}, {"frequency_cm-1": 962, "symmetry": "Bg", "relative_intensity": null, "raman_active": true, "kinetic_energy": "B 51%, H 49%"}, {"frequency_cm-1": 962, "symmetry": "Bu (⊥ b)", "relative_intensity": 0, "raman_active": false, "kinetic_energy": "H 53%, B 47%", "motion": "bends B₁₂H₁₂ groups"}, {"frequency_cm-1": 972, "symmetry": "Ag", "relative_intensity": null, "raman_active": true, "kinetic_energy": "H 59%, B 41%", "motion": "bends B₁₂H₁₂ groups"}, {"frequency_cm-1": 973, "symmetry": "Au (∥ b)", "relative_intensity": 0, "raman_active": false, "kinetic_energy": "H 58%, B 42%", "motion": "bends B₁₂H₁₂ groups"}, {"frequency_cm-1": 989, "symmetry": "Bu (⊥ b)", "relative_intensity": 0, "raman_active": false, "kinetic_energy": "H 68%, B 32%", "motion": "bends B₁₂H₁₂ groups"}, {"frequency_cm-1": 992, "symmetry": "Bg", "relative_intensity": null, "raman_active": true, "kinetic_energy": "H 68%, B 32%", "motion": "bends B₁₂H₁₂ groups"}, {"frequency_cm-1": 994, "symmetry": "Ag", "relative_intensity": null, "raman_active": true, "kinetic_energy": "H 66%, B 34%", "motion": "bends B₁₂H₁₂ groups"}, {"frequency_cm-1": 995, "symmetry": "Au (∥ b)", "relative_intensity": 0, "raman_active": false, "kinetic_energy": "H 66%, B 34%", "motion": "bends B₁₂H₁₂ groups"}, {"frequency_cm-1": 1034, "symmetry": "Bu (⊥ b)", "relative_intensity": 0, "raman_active": false, "kinetic_energy": "H 72%, B 28%", "motion": "bends B₁₂H₁₂ groups"}, {"frequency_cm-1": 1036, "symmetry": "Bg", "relative_intensity": null, "raman_active": true, "kinetic_energy": "H 72%, B 28%", "motion": "bends B₁₂H₁₂ groups"}, {"frequency_cm-1": 1038, "symmetry": "Ag", "relative_intensity": null, "raman_active": true, "kinetic_energy": "H 75%, B 25%", "motion": "bends B₁₂H₁₂ groups"}, {"frequency_cm-1": 1038, "symmetry": "Au (∥ b)", "relative_intensity": 0, "raman_active": false, "kinetic_energy": "H 75%, B 25%", "motion": "bends B₁₂H₁₂ groups"}, {"frequency_cm-1": 1062, "symmetry": "Bu (⊥ b)", "relative_intensity": 5, "raman_active": false, "kinetic_energy": "H 66%, B 34%", "motion": "bends B₁₂H₁₂ groups"}, {"frequency_cm-1": 1067, "symmetry": "Bg", "relative_intensity": null, "raman_active": true, "kinetic_energy": "H 65%, B 35%", "motion": "bends B₁₂H₁₂ groups"}, {"frequency_cm-1": 1074, "symmetry": "Au (∥ b)", "relative_intensity": 1, "raman_active": false, "kinetic_energy": "H 86%", "motion": "bends B₁₂H₁₂ groups"}, {"frequency_cm-1": 1084, "symmetry": "Bu (⊥ b)", "relative_intensity": 1, "raman_active": false, "kinetic_energy": "H 75%, B 25%", "motion": "bends B₁₂H₁₂ groups"}, {"frequency_cm-1": 1089, "symmetry": "Bg", "relative_intensity": null, "raman_active": true, "kinetic_energy": "H 77%, B 23%", "motion": "bends B₁₂H₁₂ groups"}, {"frequency_cm-1": 1090, "symmetry": "Ag", "relative_intensity": null, "raman_active": true, "kinetic_energy": "H 88%", "motion": "bends B₁₂H₁₂ groups"}, {"frequency_cm-1": 1103, "symmetry": "Au (∥ b)", "relative_intensity": 8, "raman_active": false, "kinetic_energy": "H 69%, B 31%", "motion": "bends B₁₂H₁₂ groups"}, {"frequency_cm-1": 1105, "symmetry": "Ag", "relative_intensity": null, "raman_active": true, "kinetic_energy": "H 68%, B 31%", "motion": "bends B₁₂H₁₂ groups"}, {"frequency_cm-1": 1135, "symmetry": "Bu (⊥ b)", "relative_intensity": 5, "raman_active": false, "kinetic_energy": "H 70%, B 30%", "motion": "bends B₁₂H₁₂ groups"}, {"frequency_cm-1": 1143, "symmetry": "Bg", "relative_intensity": null, "raman_active": true, "kinetic_energy": "H 72%, B 28%", "motion": "bends B₁₂H₁₂ groups"}, {"frequency_cm-1": 2526, "symmetry": "Bg", "relative_intensity": null, "raman_active": true, "kinetic_energy": "H 92%", "motion": "stretches B–H"}, {"frequency_cm-1": 2526, "symmetry": "Bu (⊥ b)", "relative_intensity": 2, "raman_active": false, "kinetic_energy": "H 92%", "motion": "stretches B–H"}, {"frequency_cm-1": 2532, "symmetry": "Ag", "relative_intensity": null, "raman_active": true, "kinetic_energy": "H 91%", "motion": "stretches B–H"}, {"frequency_cm-1": 2533, "symmetry": "Au (∥ b)", "relative_intensity": 62, "raman_active": false, "kinetic_energy": "H 91%", "motion": "stretches B–H"}, {"frequency_cm-1": 2535, "symmetry": "Bg", "relative_intensity": null, "raman_active": true, "kinetic_energy": "H 91%", "motion": "stretches B–H"}, {"frequency_cm-1": 2537, "symmetry": "Bu (⊥ b)", "relative_intensity": 39, "raman_active": false, "kinetic_energy": "H 91%", "motion": "stretches B–H"}, {"frequency_cm-1": 2547, "symmetry": "Ag", "relative_intensity": null, "raman_active": true, "kinetic_energy": "H 91%", "motion": "stretches B–H"}, {"frequency_cm-1": 2548, "symmetry": "Au (∥ b)", "relative_intensity": 1, "raman_active": false, "kinetic_energy": "H 91%", "motion": "stretches B–H"}, {"frequency_cm-1": 2555, "symmetry": "Bu (⊥ b)", "relative_intensity": 38, "raman_active": false, "kinetic_energy": "H 91%", "motion": "stretches B–H"}, {"frequency_cm-1": 2555, "symmetry": "Bg", "relative_intensity": null, "raman_active": true, "kinetic_energy": "H 91%", "motion": "stretches B–H"}, {"frequency_cm-1": 2559, "symmetry": "Ag", "relative_intensity": null, "raman_active": true, "kinetic_energy": "H 92%", "motion": "stretches B–H"}, {"frequency_cm-1": 2565, "symmetry": "Au (∥ b)", "relative_intensity": 0, "raman_active": false, "kinetic_energy": "H 91%", "motion": "stretches B–H"}, {"frequency_cm-1": 2574, "symmetry": "Bg", "relative_intensity": null, "raman_active": true, "kinetic_energy": "H 91%", "motion": "stretches B–H"}, {"frequency_cm-1": 2577, "symmetry": "Bu (⊥ b)", "relative_intensity": 100, "raman_active": false, "kinetic_energy": "H 91%", "motion": "stretches B–H"}, {"frequency_cm-1": 2578, "symmetry": "Ag", "relative_intensity": null, "raman_active": true, "kinetic_energy": "H 91%", "motion": "stretches B–H"}, {"frequency_cm-1": 2587, "symmetry": "Bu (⊥ b)", "relative_intensity": 38, "raman_active": false, "kinetic_energy": "H 91%", "motion": "stretches B–H"}, {"frequency_cm-1": 2592, "symmetry": "Au (∥ b)", "relative_intensity": 18, "raman_active": false, "kinetic_energy": "H 91%", "motion": "stretches B–H"}, {"frequency_cm-1": 2592, "symmetry": "Bg", "relative_intensity": null, "raman_active": true, "kinetic_energy": "H 91%", "motion": "stretches B–H"}, {"frequency_cm-1": 2604, "symmetry": "Ag", "relative_intensity": null, "raman_active": true, "kinetic_energy": "H 91%", "motion": "stretches B–H"}, {"frequency_cm-1": 2610, "symmetry": "Au (∥ b)", "relative_intensity": 0, "raman_active": false, "kinetic_energy": "H 92%", "motion": "stretches B–H"}, {"frequency_cm-1": 2645, "symmetry": "Bu (⊥ b)", "relative_intensity": 14, "raman_active": false, "kinetic_energy": "H 91%", "motion": "stretches B–H"}, {"frequency_cm-1": 2646, "symmetry": "Bg", "relative_intensity": null, "raman_active": true, "kinetic_energy": "H 91%", "motion": "stretches B–H"}, {"frequency_cm-1": 2647, "symmetry": "Ag", "relative_intensity": null, "raman_active": true, "kinetic_energy": "H 91%", "motion": "stretches B–H"}, {"frequency_cm-1": 2649, "symmetry": "Au (∥ b)", "relative_intensity": 5, "raman_active": false, "kinetic_energy": "H 91%", "motion": "stretches B–H"}]}, "structure": {"cell": {"a": 6.923, "b": 12.484, "c": 10.692, "beta": 90.61}, "sites": [["Ca", "4e", 0, 0.1703, 0.25], ["B", "8f", 0.0371, 0.163, 0.9066], ["B", "8f", 0.083, 0.0486, 0.8133], ["B", "8f", 0.0837, 0.2783, 0.8137], ["B", "8f", 0.1558, 0.2337, 0.6639], ["B", "8f", 0.1586, 0.0917, 0.6622], ["B", "8f", 0.2306, 0.163, 0.7995], ["H", "8f", 0.0679, 0.1628, 0.0167], ["H", "8f", 0.1055, 0.3378, 0.1625], ["H", "8f", 0.1448, 0.3599, 0.8573], ["H", "8f", 0.1481, 0.0309, 0.3612], ["H", "8f", 0.2297, 0.4575, 0.3987], ["H", "8f", 0.2347, 0.2155, 0.3988]], "relaxed_in": "r²SCAN", "starting_structure": "a calculated one from the Materials Project"}, "ground_state": {"method": "r²SCAN", "program": "dft", "energy_above_hull_meV_per_atom": 0, "magnetic_order": "none"}, "notes_on_the_results": {"notes": ["The Born charges, as means over directions and each element's atoms, are 2.59 for Ca, 0.05 for B and −0.27 for H. A line's dipole needn't follow from the mean Born charges, since their principal values run from −0.21 to 0.75 for B and from −0.98 to −0.07 for H.", "The lowest vibration at Γ, at 50 cm⁻¹, is too near zero to tell whether the crystal would distort."]}, "run_times": {"this_property": ["r²SCAN DFPT Γ-point phonons, permittivity and Born charges with their ground state (50 atoms, 24 k-points, further k-points of its own for the field's response): 82 s on 16 vCPUs (AMD EPYC)."]}}